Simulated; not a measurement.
{"formula": "Li2CN2", "space_group": "I4/mmm", "property": "point defect", "of": {"defect": "Pr on Li's site"}, "method": {"name": "HSE06 supercell at one k-point, with the atoms held where r²SCAN left them after a search in PBEsol, and corrected for its size, with the 4f electrons of Pr held in the core, as many as Pr³⁺ has", "program": "VASP 6.6.1, with our DFT code for the band gap and the permittivities, and pydefect 0.10.1 for the correction", "known_error": "This sort of defect wasn't checked systematically, but donors' levels deeper than 0.1 eV were 0.3 eV from measured ones on average, and anion vacancies' 0.5 eV; any level at which the 4f shell of Pr gains or loses an electron is missing, and so is any charge that needs one."}, "notes": ["Charges from +2 to −4 were calculated, in a supercell of 80 atoms whose images lie 10.3 Å apart. There, at one mean-value k-point, away from Γ, VASP relaxed 28 defect structures with PBEsol, and then, with r²SCAN, the best at each charge that the defect held. A relaxation stops, often at its first step in the second functional, once it is predicted to gain under 4 meV more in the first or 8 meV in the second, and that gain is counted. One that runs out of steps may have up to 50 meV left. The size correction (after Kumagai and Oba) uses a static permittivity of 4.0 to 7.0 by axis.", "The 4f electrons of Pr are held in the core, so any band edge, level or trapping that they would bring is left out.", "Only the nearest neighbours are listed, so longer bonds may be left out.", "The remaining notes are on the crystal's structure and ground state.", "The gap in r²SCAN is typically 20 to 30% too narrow, by our tests."], "caution": "Some of these results are doubtful; see the notes after them.", "values": {"host_band_gap_eV": 4.89, "stable_charges": [2, 1, 0, -1], "transition_levels": [{"charges": "+2/+1", "above_valence_band_eV": 2.61, "below_conduction_band_eV": 2.28}, {"charges": "+1/0", "above_valence_band_eV": 3.03, "below_conduction_band_eV": 1.86}, {"charges": "0/-1", "above_valence_band_eV": 4.82, "below_conduction_band_eV": 0.07}]}, "structure": {"cell": {"a": 3.656, "c": 8.705}, "sites": [["Li", "4d", 0, 0.5, 0.25], ["C", "2a", 0, 0, 0], ["N", "4e", 0, 0, 0.141]], "relaxed_in": "r²SCAN", "starting_structure": "a measured one from the Crystallography Open Database"}, "ground_state": {"method": "r²SCAN", "program": "our DFT code", "energy_above_hull_meV_per_atom": 0, "magnetic_order": "none"}, "notes_on_the_results": {"notes": ["VASP then ran HSE06 on five of the defect's structures and on the perfect cell, with the atoms held. Those are the states that were stable in r²SCAN or might become so, and the hybrid hasn't tested any other charge. The valence-band top is the perfect cell's highest level, moved by r²SCAN's step from its k-point to the true top, and the gap of 4.9 eV is HSE06's by our DFT code.", "As the Fermi level rises through the gap, the defect's charge goes from +2 to +1, then 0, then −1. (+2/+1) lies 2.61 eV above the valence-band top and 2.28 eV below the conduction-band bottom. (+1/0) lies 3.03 eV above the valence-band top and 1.86 eV below the conduction-band bottom. (0/−1) lies 4.82 eV above the valence-band top and 0.07 eV below the conduction-band bottom.", "Counting from the valence-band top, the study from r²SCAN's energies, in the same gap, has (+2/+1) at 2.55 eV; (+1/0) at 3.11 eV; (0/−1) at 4.70 eV.", "At a charge of +2, it has 4 N at 2.38 to 2.47 Å, where Li had 4 N at 2.06 Å, and lies 0.9 Å off the site, and 2 Li atoms have moved 1.5 Å away from the defect's site. At a charge of +1, with one unpaired electron and 75% of the atoms' spin on one Pr, it has 4 N at 2.40 to 2.57 Å, where Li had 4 N at 2.06 Å, and lies 0.6 Å off the site, and 2 Li atoms have moved 1.6 Å away from the defect's site. At a charge of 0, it has 4 N at 2.32 to 2.54 Å and 1 C at 2.48 Å, where Li had 4 N at 2.06 Å, and lies 0.5 Å off the site, and 2 Li atoms have moved 1.4 to 1.5 Å away from the defect's site. At a charge of −1, with one unpaired electron and 79% of the atoms' spin on one C, two N and one Pr, it has 4 N at 2.32 to 2.52 Å, 2 C at 2.54 to 2.71 Å and 1 Li at 2.83 Å, where Li had 4 N at 2.06 Å, 1 Li at 2.59 Å and 1 C at 2.84 Å, and lies 0.4 Å off the site, and one Li atom has moved 1.5 Å away from the defect's site.", "At a charge of −2, HSE06 leaves a force of 0.7 eV/Å, net of any in the perfect cell, on an atom of a localised state that misses being stable by 0.01 eV, so that state might gain up to some tenths of an eV by relaxing.", "The level (0/−1) lies so near the conduction-band bottom that the charge −1 may not be stable. HSE06 often makes so wide a gap too narrow, by a few tenths of an eV or, in the widest, by over 2 eV, so levels may lie further from one edge or both than is given, and one just inside the true gap may be missed.", "The remaining notes are on the crystal's structure and ground state.", "Learned potentials relaxed some other structures of this formula and put them higher, and DFT didn't calculate them, so one may still be lower."]}, "run_times": {"this_property": ["Our DFT code, r²SCAN single point (5 atoms, 147 k-points): 4 s on 4 vCPUs (AMD EPYC).", "Our DFT code, HSE06 single point with band energies (5 atoms, 75 k-points, bands at 1 k-point): 4 s on 16 vCPUs (AMD EPYC).", "Our DFT code, r²SCAN single point with band energies (5 atoms, 432 k-points, bands at 4 k-points): 5 s on 4 vCPUs (AMD EPYC).", "Our DFT code, r²SCAN DFPT Γ-point phonons, permittivity and Born charges with their ground state (5 atoms, 147 k-points, further k-points of its own for the field's response): 12 s on 4 vCPUs (AMD EPYC).", "pydefect, finite-size charge corrections, 34 runs: 2 to 4 s each on 4 vCPUs, summing to 85 s.", "Its runs, timed or not, include those on the perfect crystal, and the semilocal search for the defect's structures."]}}